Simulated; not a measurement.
{"formula": "Fe3Sn2", "space_group": "R-3m", "property": "the elastic constants, and the bulk, shear and Young's moduli, in a hybrid", "method": {"name": "small strains in a hybrid, starting from the crystal as relaxed in HSEsol", "program": "dft", "run_in": "HSEsol", "as_run": ["There are no reliable elastic constants in HSEsol. The different strains' stresses disagree too much to give reliable elastic constants."], "in_general": "The crystal is strained slightly along each independent direction, in the hybrid that relaxed it and its own magnetic order. Each cell's atoms are relaxed on a coarse k-mesh, and r²SCAN's change of stress on a fine one corrects for that, except in a magnetic or correlated insulator, or where a strain nearly closes r²SCAN's gap. The moduli are Hill's means at 0 K. The DFT code relaxes the crystal and each strained cell's atoms, and gives the stresses. Our own scripts combine them and fit the constants.", "caveats": ["Those differ slightly, which adds to the error of any difference between the runs, and can by itself fail a check."]}, "caution": "Some of these results are doubtful; see the notes after them.", "structure": {"cell": {"a": 5.319, "c": 20.281}, "sites": [["Fe", "18h", 0.1605, 0.8395, 0.4455], ["Sn", "6c", 0, 0, 0.103], ["Sn", "6c", 0, 0, 0.3307]], "relaxed_in": "HSEsol", "starting_structure": "a calculated one from the Materials Project"}, "values": {"bulk_modulus_in_GPa": null, "shear_modulus_in_GPa": null, "Young's_modulus_in_GPa": null}, "notes_on_the_results": {"notes": ["There are no reliable elastic constants in HSEsol. The different strains' stresses disagree too much to give reliable elastic constants.", "A linear fit to the stresses all the same gives, in GPa, C₁₁ = 168, C₁₂ = 103, C₁₃ = 36.0, C₃₃ = 170, C₄₄ = −19.5, C₁₄ = −51.9 (atoms relaxed under strains of about 2%, x along a and y in the plane of a and b). By those the crystal would be mechanically unstable. These numbers may be far off, and don't count as results."]}, "run_times": {"this_calculation": ["r²SCAN relaxation in a fixed cell for the elastic constants, 5 runs (10 atoms, 11×11×11 k-mesh, spin-polarised): from 5.4 min (6 steps) to 15 min (8 steps) on 16 vCPUs, summing to 53 min.", "HSEsol relaxation in a fixed cell for the elastic constants, 5 runs (10 atoms, 36 k-points, spin-polarised): from 5.8 min (5 steps) to 15 min (7 steps) on 16 vCPUs, summing to 48 min.", "r²SCAN single point for the elastic constants, 9 runs (10 atoms, spin-polarised): from 7 s to 20 s (both of those: 36 k-points) on 4 vCPUs, summing to 1.9 min.", "r²SCAN single point for the elastic constants, 5 runs (10 atoms, 11×11×11 k-mesh, spin-polarised): 36 s to 2.8 min each on 16 vCPUs, summing to 8.4 min.", "HSEsol single point for the elastic constants, 4 runs (10 atoms, 49 k-points, spin-polarised): 99 s to 3.4 min each on 16 vCPUs, summing to 11 min.", "Together these used 32 vCPU-hours."]}}